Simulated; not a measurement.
{"formula": "Sn2VF6", "space_group": "C2/m", "property": "magnetocrystalline anisotropy and orbital moments", "method": {"name": "r²SCAN with spin–orbit coupling, in the projected form, by second variation", "program": "dft", "known_error": "On insulators with first-row d³ or high-spin d⁵ ions in our tests, it missed the measured anisotropy by up to 0.35 meV per magnetic atom. On eight of those in the DFT code, second variation missed by up to 0.13 meV, which was half of that crystal's measured value, and gave the wrong sign for one with a tiny anisotropy. r²SCAN has no unique form for spins that can tilt. On 60 random magnets with small cells, in the DFT code but with older PAW data and coarser k-meshes, the spin–orbit part in its multicollinear form, which we trust less, differed from the projected form's by a median of 21%, and had the other sign for 6. In the projected form, second variation came within 10% of self-consistent runs for 56 of the 58 of those that had both."}, "notes": ["These values belong to the calculated collinear order, which may well not be the real one, and another order would have others.", "Spin–orbit coupling is added to the collinear state by second variation. In r²SCAN the spin moments within atomic spheres are V ±2.22 μB. This calculation leaves out the U, so its moments and gap differ from the ground state's. Without spin–orbit coupling, and on a rough k-mesh, the gap is about 1.1 eV.", "The anisotropy is for 0 K, and includes the dipolar energy. We haven't tested the orbital moments against measurements.", "The remaining notes are on the crystal's structure and ground state.", "In our tests on five chlorides and bromides, the gap in r²SCAN with a U was up to 1.5 eV too narrow. We have tested no fluoride, whose gap may be several eV too narrow.", "r²SCAN+U+rVV10 can choose the wrong magnetic order, or give one to a crystal that really has none."], "caution": "Some of these results are doubtful; see the notes after them.", "values": {"anisotropy_constant_MJ_per_m3": 0.042, "anisotropy_energy_meV_per_magnetic_atom": 0.034, "easy_axis": "[−0.39 0 1]", "hard_axis": "[1 0 0.72]", "direction_is_clear_of_the_known_error": false, "orbital_moments_μB": {"spins along [−0.39 0 1]": {"V": -0.032}, "spins along b": {"V": -0.026}}}, "structure": {"cell": {"a": 9.569, "b": 3.455, "c": 8.131, "beta": 102.05}, "sites": [["Sn", "4i", 0.2104, 0, 0.6936], ["V", "2a", 0, 0, 0], ["F", "4i", 0.1334, 0, 0.2354], ["F", "4i", 0.3514, 0, 0.5163], ["F", "4i", 0.3787, 0, 0.0309]], "relaxed_in": "r²SCAN+U+rVV10 (U = 1 eV on V)", "starting_structure": "a calculated one from the Alexandria database"}, "ground_state": {"method": "r²SCAN+U+rVV10", "program": "dft", "energy_above_hull_meV_per_atom": 105, "magnetic_order": "antiferromagnetic", "kind_of_order_is_decided_in_this_method": false}, "notes_on_the_results": {"notes": ["In the calculated order, spins are parallel out to 3.45 Å, and opposed in all of the V–V pairs at 5.09 Å and in none at 6.91 Å. The real crystal's pattern can be another.", "The easiest direction comes out as [−0.39 0 1]. Spins along b cost 0.0343 meV per magnetic atom more, and along [1 0 0.72], the hardest, 0.0662. The barrier between the first two is K = 0.042 MJ/m³, to within about 0.001 from the k-points and their smearing. K is less than semilocal functionals usually miss by in an insulator, so which direction is easier isn't settled.", "In meV per magnetic atom, the energy along b less that along [−0.39 0 1] is made of +0.068 from spin–orbit coupling in second variation and −0.034 from the dipolar fields between the atoms (without a sample's shape). Half the change in each element's spin–orbit energy is Sn −0.016, V +0.083, F +0.001. That splits what two elements cause together equally between them, and would add up to the first part if second order were exact.", "Orbital moments are means over a site's atoms, projected on orthogonalised (Löwdin) atomic orbitals, in second variation, and positive where parallel to the atom's spin.", "The dipolar part is summed over the spin density of the run without spin–orbit coupling. It leaves out each atom's field on itself, taking an atom to be all the points that lie nearest to it. With touching spheres as the atoms, it would be −0.019 meV per magnetic atom, in place of −0.034.", "In its projected form, r²SCAN sees the spin density only along the direction that is being tested, so a tilt of the spins away from that direction has no exchange field.", "The finest k-mesh has 288 points, with a smearing of 0.05 eV. The directions are compared by their free energies at that smearing. The PAW data and the cutoff, of 627 eV, are the defaults of the DFT code.", "The remaining notes are on the crystal's structure and ground state.", "The magnetic order is undecided, since the lowest states are too close to rank with confidence.", "The gap depends on the order: in r²SCAN+U+rVV10 and on the same k-points, another state, with a net moment of 3.0 μB per formula unit, has a gap that is 0.12 eV narrower."]}, "run_times": {"this_property": ["r²SCAN single point (18 atoms, 36 k-points, spin-polarised): 17 s on 4 vCPUs (Intel Xeon).", "NumPy and SciPy, dipolar sum over the spin density: 11 s on 4 vCPUs (Intel Xeon).", "r²SCAN single point with force-theorem magnetic anisotropy, continued from the converged state (18 atoms, 36 k-points, 288-point k-mesh for the non-self-consistent bands, spin-polarised): 3.1 min on 4 vCPUs (Intel Xeon).", "Together these used 14 vCPU-minutes."]}}